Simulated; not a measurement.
{"material": "amorphous SiO₂/largely crystalline HfO₂ with an oxide layer of 75% Ac and 25% Gd", "family": "dipole layers between amorphous silica and largely crystalline hafnia", "design": {"dopant": "Gd", "codopant": "Ac", "share": 75}, "added_cations_1e14_per_cm2": {"Ac": 5.44, "Gd": 1.81}, "method": "Learned potentials made this structure. NEP89 quenched the two films, and PET-MAD relaxed them, and then, with every mass set to 25 u, melted the middle of the stack at 5000 K, held it at 3200 K for 4.5 ps, cooled it to 1400 K in 9 ps and then to 100 K, and relaxed it. r²SCAN in VASP at 420 eV (PAW, Γ point, dipole correction) then relaxed it for up to 12 steps, towards 0.12 eV/Å. Atoms tagged 0 stayed where the potentials put them, and those tagged 2 moved as one body. A threshold shift is the vacuum step of a blank, which is the same stack with a layer of HfO₂, less this stack's. The learned potential is poor for open 4f shells, so it melted Y in place of Gd, and only the DFT relaxation tells the two apart. There Gd is trivalent, with its 4f electrons held in the core, so their levels are left out of the gap. Our DFT code has no PAW file of Eu, Gd or Yb with 4f in the core, so VASP calculated these cells. The undoped ones are our DFT code's.", "check_against_measurements": "This method missed its check: for six elements, differences between mean shifts were 0.32 V off, where 0.25 was allowed and predicting no change gives 0.44. That supports a large change's direction, and not its size. The other quantities are unchecked. No measured shift was compared for Ac. Measured with Gd alone, in other stacks: about −0.35 V from a cap of unknown dose, though +0.11 V without the gate's silicon overlayer (Caraveo-Frescas et al., Applied Physics Letters, 2012).", "limits": "There is no silicon channel, gate metal or fixed charge, and the layer was put at the interface by hand. The potentials have no explicit long-range electrostatics. PET-MAD's energies favour large dipoles more than r²SCAN's do, so it probably exaggerates differences between layers. The slab's free faces can set its gap. The melt's height is fixed by an assumed volume for each oxide, which the added thickness mostly repeats.", "note": "This is one small glass. Its step scatters from glass to glass by 0.6 to 1.2 V, depending on the layer, so only the mean of many is a prediction. A state's shares are of its weight inside VASP's PAW spheres, and another division would give other shares.", "zero_of_the_shifts": "The blank only adds HfO₂ to HfO₂, which should shift nothing, yet its vacuum step lies 0.26 ± 0.05 V from that of the stack with no layer, for an unknown cause. So the zero of these shifts is unsure by about that much, and those from the blank were mostly more negative than the measured ones.", "threshold_shift_of_all_cells_V": {"mean": -0.62, "standard_error": 0.065, "cells": 128, "mean_from_the_stack_with_no_layer": -0.355}, "r2SCAN": {"vacuum_step_hafnia_less_silica_eV": -0.965, "slab_gap_eV": 4.335, "highest_filled_state_shares": {"O": 0.92, "Si": 0.0, "Hf": 0.07, "Ac": 0.01, "Gd": 0.0}, "lowest_empty_state_shares": {"O": 0.13, "Si": 0.0, "Hf": 0.85, "Ac": 0.02, "Gd": 0.0}, "threshold_shift_V": -0.325, "largest_force_left_eV_per_angstrom": 0.39, "dopants": {"Ac": {"effective_coordination_number": 5.9, "oxygen_bond_angstrom": 2.562, "share_of_its_oxygens_on_Si": 0.28, "share_of_its_oxygens_on_Hf": 0.72}, "Gd": {"effective_coordination_number": 5.86, "oxygen_bond_angstrom": 2.285, "share_of_its_oxygens_on_Si": 0.6, "share_of_its_oxygens_on_Hf": 0.3}}, "Si_O_Si_bridges": 43, "oxygens_on_one_Si": 10, "O_O_bonds": 0}, "structure_from_the_learned_potentials": {"cell_angstrom": [10.5, 10.5, 30.0], "elements": "O Si O Si O O O Si Si Si Si O O O O O O O Si O O O O O O O O Si Si O O O Si Si Si Si O O O O O Si O Si Si O O Si O O O Si Si Si O O Si O O O O O O O O O O Si Si O O Si O O O Hf Hf O O O O Hf Hf O O Hf O O O Hf Hf O Hf O O O O O O Hf Hf Hf O Hf Hf O O O O O O O O O Hf Hf Hf O O O O Hf Hf O O O Hf O O Hf O Hf Hf O Hf O O O O Hf O O O O O O Ac O Gd O Ac O Ac O O O Ac O O Ac Gd O Ac O", "tags": "00011100100010000111001100100010110000110000111000011111110011111011111012211122112222122111112111222211121111111112222122222211112121212212222211111111111111111111", "positions_angstrom": [[5.39, 8.342, 6.052], [2.246, 3.444, 6.136], [2.34, 6.485, 8.12], [3.603, 8.922, 11.101], [9.139, 5.075, 10.974], [3.561, 8.579, 12.677], [1.194, 2.421, 5.418], [0.856, 8.887, 6.634], [7.758, 4.413, 10.301], [4.861, 2.137, 6.75], [2.404, 6.354, 6.491], [0.125, 1.775, 7.743], [9.33, 10.167, 10.814], [1.341, 10.381, 6.197], [5.27, 7.155, 8.368], [6.27, 3.005, 6.762], [5.158, 4.375, 8.611], [3.225, 3.808, 10.171], [2.055, 0.974, 11.224], [3.281, 6.547, 14.349], [3.773, 2.955, 5.843], [7.704, 4.504, 8.646], [3.046, 9.117, 15.21], [3.569, 4.591, 12.755], [3.962, 6.274, 6.122], [1.108, 8.76, 8.232], [2.493, 8.044, 10.319], [6.443, 4.4, 7.615], [5.823, 9.786, 6.666], [7.312, 9.922, 6.077], [6.97, 0.426, 10.344], [1.628, 7.661, 5.896], [4.03, 5.086, 14.261], [6.732, 1.806, 11.159], [0.986, 2.712, 8.723], [5.941, 8.342, 9.223], [6.418, 5.698, 6.623], [5.719, 9.681, 8.294], [3.323, 0.02, 10.901], [9.164, 9.758, 13.422], [4.353, 1.982, 8.302], [0.433, 1.247, 6.24], [5.031, 0.62, 6.192], [8.786, 10.09, 6.629], [9.916, 0.111, 12.256], [5.067, 8.525, 10.571], [9.524, 6.094, 13.631], [1.553, 7.498, 9.133], [9.752, 8.802, 6.366], [9.444, 0.815, 5.778], [1.853, 4.984, 5.801], [2.677, 3.793, 11.678], [0.153, 5.098, 10.441], [10.2, 2.075, 14.355], [1.026, 10.496, 12.013], [2.431, 2.27, 12.17], [2.783, 8.106, 14.01], [5.335, 2.467, 10.651], [0.121, 3.906, 9.37], [8.699, 10.322, 8.245], [7.516, 8.444, 9.646], [6.691, 5.01, 11.315], [5.604, 5.249, 14.528], [0.431, 6.575, 9.862], [1.486, 1.674, 9.878], [2.088, 3.343, 7.735], [1.251, 4.696, 11.649], [8.14, 9.981, 9.729], [4.523, 3.14, 9.433], [7.929, 2.816, 10.678], [6.746, 1.664, 12.768], [5.295, 6.881, 6.766], [0.638, 9.265, 18.928], [7.776, 0.589, 24.578], [7.448, 9.339, 22.764], [8.336, 8.089, 17.766], [7.413, 0.767, 18.766], [0.492, 7.688, 20.98], [10.217, 0.594, 24.527], [4.92, 9.345, 22.568], [5.353, 4.778, 17.752], [7.062, 4.224, 18.904], [1.086, 4.088, 23.053], [2.525, 4.087, 24.58], [4.966, 7.593, 24.526], [8.922, 5.839, 24.153], [9.8, 6.955, 18.594], [7.776, 4.088, 24.582], [2.199, 2.338, 22.765], [1.68, 2.428, 20.161], [1.096, 7.35, 17.658], [3.399, 0.992, 20.332], [6.31, 6.116, 16.404], [6.136, 7.385, 20.941], [2.526, 0.588, 24.579], [8.094, 2.644, 18.074], [5.538, 9.817, 18.555], [9.251, 0.761, 19.57], [7.448, 2.34, 22.766], [3.671, 5.838, 24.154], [3.672, 9.337, 24.153], [6.336, 4.09, 23.054], [1.596, 5.921, 19.064], [10.457, 5.822, 20.319], [9.871, 9.556, 20.483], [2.198, 9.339, 22.765], [6.089, 4.068, 20.696], [7.996, 9.061, 19.652], [8.86, 1.796, 15.279], [0.962, 4.108, 20.953], [5.069, 0.688, 16.036], [1.115, 2.578, 18.306], [5.79, 2.222, 18.713], [3.762, 8.481, 20.349], [4.931, 2.273, 20.499], [1.085, 0.589, 23.054], [8.922, 2.339, 24.155], [10.217, 4.094, 24.523], [10.171, 2.346, 22.569], [8.024, 10.212, 17.167], [7.777, 7.588, 24.579], [1.086, 7.589, 23.051], [8.921, 9.338, 24.154], [2.526, 7.587, 24.577], [10.17, 9.348, 22.568], [10.17, 5.848, 22.568], [5.658, 9.179, 20.443], [1.047, 0.447, 20.832], [6.314, 0.646, 20.849], [4.228, 9.442, 16.821], [2.198, 5.837, 22.765], [2.52, 9.797, 19.529], [6.336, 7.589, 23.053], [8.938, 4.719, 19.544], [6.335, 0.588, 23.053], [7.837, 7.567, 15.859], [7.449, 5.838, 22.767], [10.217, 7.594, 24.524], [1.216, 7.785, 13.772], [3.671, 2.338, 24.155], [4.921, 2.344, 22.571], [4.966, 4.093, 24.526], [4.967, 0.59, 24.525], [4.92, 5.847, 22.57], [5.272, 7.828, 16.402], [7.204, 6.421, 18.238], [3.831, 2.601, 17.079], [10.362, 3.689, 14.439], [9.65, 7.971, 14.582], [0.908, 1.338, 15.095], [0.109, 0.495, 17.156], [3.252, 4.129, 15.286], [7.059, 0.341, 14.748], [10.203, 8.61, 16.632], [7.84, 4.788, 15.99], [2.78, 0.329, 17.79], [7.838, 4.49, 13.435], [0.761, 6.048, 16.157], [2.862, 8.264, 17.957], [9.825, 4.203, 17.031], [1.079, 5.49, 14.026], [9.803, 1.674, 12.799], [4.079, 6.017, 20.113], [3.421, 3.486, 19.815]]}, "structure_after_r2SCAN": {"cell_angstrom": [10.5, 10.5, 30.0], "elements": "O Si O Si O O O Si Si Si Si O O O O O O O Si O O O O O O O O Si Si O O O Si Si Si Si O O O O O Si O Si Si O O Si O O O Si Si Si O O Si O O O O O O O O O O Si Si O O Si O O O Hf Hf O O O O Hf Hf O O Hf O O O Hf Hf O Hf O O O O O O Hf Hf Hf O Hf Hf O O O O O O O O O Hf Hf Hf O O O O Hf Hf O O O Hf O O Hf O Hf Hf O Hf O O O O Hf O O O O O O Ac O Gd O Ac O Ac O O O Ac O O Ac Gd O Ac O", "tags": "00011100100010000111001100100010110000110000111000011111110011111011111012211122112222122111112111222211121111111112222122222211112121212212222211111111111111111111", "positions_angstrom": [[5.39, 8.342, 6.052], [2.246, 3.444, 6.136], [2.34, 6.485, 8.12], [3.578, 8.955, 11.08], [9.114, 5.108, 10.938], [3.45, 8.689, 12.666], [1.194, 2.421, 5.418], [0.856, 8.887, 6.634], [7.747, 4.438, 10.289], [4.861, 2.137, 6.75], [2.404, 6.354, 6.491], [0.125, 1.775, 7.743], [9.381, 10.19, 10.76], [1.341, 10.381, 6.197], [5.27, 7.155, 8.368], [6.27, 3.005, 6.762], [5.158, 4.375, 8.611], [3.171, 3.801, 10.108], [2.044, 0.992, 11.23], [2.952, 6.61, 14.152], [3.773, 2.955, 5.843], [7.704, 4.504, 8.646], [2.364, 9.122, 15.086], [3.664, 4.637, 12.585], [3.962, 6.274, 6.122], [1.108, 8.76, 8.232], [2.503, 8.038, 10.299], [6.443, 4.4, 7.615], [5.823, 9.786, 6.666], [7.312, 9.922, 6.077], [6.986, 0.436, 10.364], [1.628, 7.661, 5.896], [3.722, 5.178, 14.144], [6.71, 1.834, 11.143], [0.986, 2.712, 8.723], [5.941, 8.342, 9.223], [6.418, 5.698, 6.623], [5.719, 9.681, 8.294], [3.303, 0.046, 10.837], [9.046, 9.84, 13.341], [4.353, 1.982, 8.302], [0.433, 1.247, 6.24], [5.031, 0.62, 6.192], [8.786, 10.09, 6.629], [9.901, 0.149, 12.23], [5.057, 8.546, 10.574], [9.098, 6.178, 13.557], [1.553, 7.498, 9.133], [9.752, 8.802, 6.366], [9.444, 0.815, 5.778], [1.853, 4.984, 5.801], [2.665, 3.818, 11.633], [0.124, 5.111, 10.418], [9.972, 2.214, 14.289], [1.028, 10.513, 12.031], [2.453, 2.296, 12.153], [2.415, 8.15, 13.81], [5.311, 2.478, 10.625], [0.121, 3.906, 9.37], [8.699, 10.322, 8.245], [7.514, 8.456, 9.647], [6.626, 5.047, 11.228], [5.268, 5.286, 14.588], [0.416, 6.578, 9.825], [1.461, 1.68, 9.882], [2.088, 3.343, 7.735], [1.219, 4.698, 11.623], [8.153, 9.99, 9.734], [4.497, 3.15, 9.421], [7.906, 2.845, 10.666], [6.66, 1.763, 12.75], [5.295, 6.881, 6.766], [0.423, 9.506, 18.748], [7.44, 0.808, 24.344], [7.112, 9.558, 22.531], [7.802, 8.428, 17.653], [7.116, 0.982, 18.695], [0.304, 7.845, 20.785], [9.881, 0.813, 24.293], [4.584, 9.565, 22.335], [4.946, 5.031, 17.617], [6.761, 4.271, 18.402], [0.75, 4.308, 22.82], [2.189, 4.307, 24.346], [4.631, 7.813, 24.293], [8.586, 6.059, 23.92], [9.255, 7.641, 18.836], [7.44, 4.308, 24.348], [1.863, 2.558, 22.532], [1.412, 2.65, 20.07], [0.611, 7.667, 17.582], [3.112, 1.28, 19.958], [5.878, 6.428, 16.316], [5.86, 7.657, 20.777], [2.19, 0.808, 24.346], [7.969, 2.696, 17.929], [4.938, 9.936, 18.342], [9.015, 0.839, 19.372], [7.112, 2.56, 22.532], [3.335, 6.058, 23.921], [3.336, 9.557, 23.92], [6.0, 4.31, 22.821], [0.72, 5.951, 18.615], [9.948, 6.031, 20.166], [9.564, 9.582, 20.224], [1.862, 9.558, 22.531], [5.819, 4.274, 20.43], [7.479, 9.445, 19.512], [8.661, 1.685, 15.115], [0.527, 4.332, 20.728], [4.578, 0.694, 15.71], [0.946, 2.751, 18.186], [5.518, 2.43, 18.438], [3.425, 8.68, 20.203], [4.637, 2.581, 20.256], [0.749, 0.809, 22.82], [8.586, 2.559, 23.921], [9.881, 4.314, 24.29], [9.835, 2.566, 22.336], [7.494, 10.418, 17.036], [7.441, 7.808, 24.345], [0.75, 7.809, 22.818], [8.586, 9.558, 23.92], [2.19, 7.807, 24.344], [9.834, 9.568, 22.334], [9.834, 6.067, 22.334], [5.308, 9.421, 20.225], [0.79, 0.628, 20.648], [5.95, 0.903, 20.63], [3.734, 9.516, 16.557], [1.862, 6.057, 22.531], [2.283, 10.019, 19.332], [6.0, 7.809, 22.82], [8.5, 5.033, 19.196], [5.999, 0.808, 22.819], [7.453, 7.737, 15.725], [7.113, 6.058, 22.534], [9.881, 7.814, 24.29], [0.905, 7.772, 13.369], [3.335, 2.558, 23.922], [4.585, 2.564, 22.337], [4.63, 4.313, 24.292], [4.631, 0.81, 24.292], [4.584, 6.067, 22.336], [4.847, 8.057, 15.896], [6.413, 7.1, 18.129], [3.316, 2.555, 16.729], [9.832, 3.836, 14.313], [9.414, 8.029, 14.545], [0.775, 1.857, 15.181], [-0.3, 0.737, 17.074], [2.722, 4.244, 15.004], [6.735, 0.229, 14.665], [9.725, 8.866, 16.592], [7.408, 4.957, 16.51], [2.363, 0.402, 17.481], [7.484, 4.529, 13.433], [0.272, 6.464, 15.941], [2.489, 8.28, 17.807], [9.78, 4.371, 17.052], [0.717, 5.551, 13.894], [9.829, 1.726, 12.718], [4.026, 6.228, 19.828], [3.086, 3.799, 19.878]]}, "run_times": ["melt and quench of 2 cells with the learned potential PET-MAD, 64 runs (164 atoms): 2,941 to 5,178 s each on 4 vCPUs (AMD EPYC, Intel Xeon).", "r²SCAN relaxation in VASP, 128 runs (164 atoms): 1,108 to 4,688 s each on 16 vCPUs (AMD EPYC, Intel Xeon).", "HSE06 single point in VASP, 4 runs (164 atoms): 1,620 to 2,258 s each on 16 vCPUs (AMD EPYC, Intel Xeon)."]}